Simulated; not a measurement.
{"formula": "CsMnO4", "space_group": "Pnma", "property": "Seebeck coefficient against doping and temperature", "of": {"carriers": "holes"}, "method": {"name": "Boltzmann equation at a constant relaxation time, on r²SCAN's bands with spin–orbit coupling", "program": "The DFT code and BoltzTraP2 26.3.1", "known_error": "In our only tests with gaps over 1 eV in r²SCAN, on three oxides and TiCoSb, whose gaps reach 2.2 eV, it fell short of all 14 measured coefficients, typically by a third. Our checks add no k-points between the lines that a note describes, so a value can occasionally be off by several times what they show, above all where many bands cross near an edge, as in a supercell."}, "notes": ["Each mass is that of one parabolic band with as many holes and the same conductivity or Seebeck coefficient.", "The values without an axis are for grains of all orientations side by side.", "While one sign of carrier conducts, the coefficient depends on how the relaxation time changes with energy, and not on its length. The second set of values has scattering in proportion to the density of states, which in doped crystals missed measurements by more, nearly always falling short, and sometimes had the wrong sign.", "Doping only moves the Fermi level in the static crystal's bands, which is crude at 10²¹ per cm³. Phonon drag and polarons are left out, and whether the crystal can be so doped or so heated isn't calculated.", "The remaining notes are on the crystal's structure and ground state.", "The gap in r²SCAN is typically 20 to 30% too narrow, by our tests."], "caution": "Some of these results are doubtful; see the notes after them.", "structure": {"cell": {"a": 10.042, "b": 5.742, "c": 7.973}, "sites": [["Cs", "4c", 0.1954, 0.25, 0.1483], ["Mn", "4c", 0.04, 0.25, 0.7103], ["O", "4c", 0.126, 0.25, 0.5424], ["O", "4c", 0.3846, 0.25, 0.8312], ["O", "8d", 0.0751, 0.0238, 0.8184]], "relaxed_in": "r²SCAN", "starting_structure": "a measured one from the Crystallography Open Database"}, "values": {"net_doping_per_cm3": [1e+18, 1e+19, 1e+20, 1e+21], "seebeck_coefficient_microvolt_per_K": {"300 K": [818, 620, 422, 229], "600 K": [882, 684, 486, 288], "900 K": [909, 710, 512, 313]}, "seebeck_coefficient_with_scattering_by_density_of_states_microvolt_per_K": {"300 K": [778, 579, 382, 191], "600 K": [865, 666, 468, 272], "900 K": [905, 706, 508, 310]}, "seebeck_coefficient_by_axis_microvolt_per_K": {"a": {"300 K": [null, null, 488, 290], "600 K": [null, null, null, null], "900 K": [null, null, null, null]}, "b": {"300 K": [804, 606, 408, 215], "600 K": [875, 677, 478, 281], "900 K": [904, 705, 507, 308]}, "c": {"300 K": [822, 623, 425, 231], "600 K": [876, 678, 480, 281], "900 K": [900, 702, 503, 304]}}, "conductivity_over_relaxation_time_1e18_per_ohm_m_s": {"300 K": [0.0018, 0.018, 0.17, 1.6], "600 K": [0.0012, 0.012, 0.12, 1.2], "900 K": [0.00094, 0.0094, 0.094, 0.92]}, "conductivity_over_relaxation_time_by_axis_1e18_per_ohm_m_s": {"a": {"300 K": [null, null, 0.054, 0.55], "600 K": [null, null, null, null], "900 K": [null, null, null, null]}, "b": {"300 K": [0.003, 0.03, 0.29, 2.7], "600 K": [0.0019, 0.019, 0.19, 1.8], "900 K": [0.0014, 0.014, 0.14, 1.4]}, "c": {"300 K": [0.0018, 0.018, 0.18, 1.7], "600 K": [0.0012, 0.012, 0.12, 1.2], "900 K": [0.00091, 0.0091, 0.091, 0.88]}}, "fermi_level_below_the_valence_band_top_eV": {"300 K": [-0.19, -0.14, -0.08, -0.01], "600 K": [-0.44, -0.32, -0.2, -0.08], "900 K": [-0.7, -0.52, -0.34, -0.16]}, "conductivity_mass_in_electron_masses": {"300 K": [16, 16, 16, 17], "600 K": [23, 23, 23, 24], "900 K": [30, 30, 30, 31]}, "seebeck_mass_in_electron_masses": {"300 K": [12, 12, 12, 12], "600 K": [10, 10, 10, 9.9], "900 K": [8.3, 8.3, 8.3, 8.1]}, "highest_power_factor_over_relaxation_time_1e10_W_per_m_K2_s": {"300 K": 8.6, "600 K": 9.6, "900 K": 9.0}, "doping_at_that_power_factor_per_cm3": {"300 K": 1e+21, "600 K": 1e+21, "900 K": 1e+21}, "seebeck_coefficient_at_that_power_factor_microvolt_per_K": {"300 K": 229, "600 K": 288, "900 K": 313}, "gap_of_these_bands_eV": 2.44}, "ground_state": {"method": "r²SCAN", "program": "dft", "energy_above_hull_meV_per_atom": 0, "magnetic_order": "none"}, "notes_on_the_results": {"notes": ["The holes are so heavy that they may hop rather than move in bands, which the calculation assumes.", "The bands have a gap of 2.44 eV, against a gap of 2.44 eV without spin–orbit coupling.", "Within 0.3 eV of their top, the valence bands have maxima at the zone-boundary point k = (0, 0, 0.5) (one valley), at the zone-boundary point k = (0.5, 0, 0.5) (one valley), at the zone-boundary point k = (0, 0.5, 0) (one valley, 0.04 eV lower), at the zone-boundary point k = (0.5, 0.5, 0) (one valley, 0.05 eV lower) and further off at other points. Here k is in the reciprocal axes of the conventional cell. Valleys with a barrier of under 15 meV between them count as one. Where two bands cross, the interpolation can make the crossing look like a valley.", "The sums count the calculated bands' states within 1.2 eV of the band edges, with BoltzTraP2's limit on the Fermi function's argument (fd._FD_XMAX) set to 60. For the second set, our script finds the mean squared velocity at each energy in bins of 0.005 meV, on up to eight randomly shifted k-meshes.", "BoltzTraP2 interpolated the bands from 126 k-points that symmetry leaves distinct, and misses further points near the edges by about 3 meV. The crystal's lattice planes lie up to 10.0 Å apart, so each k-point near a band edge was put on a line of 12 across the zone, at right angles to those planes. As a check, the sums were repeated with lines of half as many, and with a Fourier series that is smoother from one line to the next, each time with other random shifts. That changes the given tables of Seebeck coefficients and conductivities by 5% or less, with a coefficient's size taken as at least 86 μV/K and at most 500. Any that it changes by over 5%, or doesn't give, is null, as is an axis's coefficient wherever its conductivity is. So is any mass or power factor that rests on one, or itself changes by over 10%, or whose best doping isn't settled.", "The highest power factor is sought among the dopings of 10¹⁷ to 10²¹ per cm³ that give the coefficient the carriers' own sign, and leave the Fermi level within 0.5 eV of the gap. At 300, 600 and 900 K it is still rising at one of those limits."]}, "run_times": {"this_property": ["r²SCAN+SOC single point with band energies, 2 runs (24 atoms, 24 k-points): 16 s (bands at 24 k-points) and 50 s (bands at 44 k-points) on 16 vCPUs.", "r²SCAN+SOC single point with band energies (24 atoms, 24 k-points, bands at 100 k-points): 2.3 min on 16 vCPUs (Intel Xeon).", "BoltzTraP2, band interpolation and Boltzmann transport, 3 runs (24 atoms, 21 bands): from 18 s (70 irreducible k-points) to 21 s (126 irreducible k-points) on 4 vCPUs (AMD EPYC), summing to 58 s.", "BoltzTraP2, band interpolation and search for valleys (24 atoms, 21 bands, 32 irreducible k-points): 2 s on 4 vCPUs (AMD EPYC).", "Together these used 58 vCPU-minutes."]}}